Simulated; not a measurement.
{"material": "amorphous Zn₁₈Ge₅Te₇₇ oxide", "nominal_atomic_percent": {"Ge": 1.77, "O": 64.54, "Te": 27.3, "Zn": 6.38}, "how_its_cells_were_made": "The learned potential PET-MAD-S 1.6 cooled 6 melts of about 100 atoms (starting temperature 2900 to 3000 K) at 63 to 67 K/ps, with its pressure corrected to DFT's, to 45% of their starting temperature, and then to 300 K in a few ps. VASP, in r²SCAN+rVV10 without spin, then relaxed each glass's atoms and volume at 0 K. Springs kept the hot anions from pairing. So fast a quench leaves more disorder than a real glass has, and the composition may really crystallise or unmix.", "cell": "Number 2 of 6. One cell's values scatter about the glass's.", "atoms_in_the_cell": {"Ge": 2, "O": 64, "Te": 27, "Zn": 6}, "structure": {"method": "A learned potential's quench, last relaxed in r²SCAN+rVV10 by our DFT code.", "cubic_cell_side_angstrom": 11.548, "positions_angstrom": {"Ge": [[2.29, 2.83, 6.33], [9.5, 1.86, 5.91]], "O": [[10.61, 1.0, 4.88], [2.91, 4.33, 0.47], [2.79, 2.41, 10.53], [4.69, 6.32, 10.25], [3.21, 10.01, 5.96], [6.81, 5.07, 2.29], [2.72, 4.49, 6.92], [3.81, 7.37, 6.75], [6.29, 0.9, 7.57], [11.09, 10.28, 3.56], [5.37, 11.52, 3.21], [7.22, 7.12, 7.75], [9.75, 3.74, 10.58], [10.0, 1.92, 7.56], [4.72, 0.66, 0.26], [4.83, 5.29, 4.84], [4.15, 0.07, 9.25], [1.14, 8.9, 1.91], [8.59, 9.48, 2.68], [2.09, 10.55, 3.82], [9.21, 0.34, 9.76], [1.4, 2.35, 7.9], [5.76, 7.93, 0.91], [0.96, 3.33, 5.25], [5.78, 9.39, 6.85], [10.6, 6.59, 10.06], [6.32, 2.48, 3.72], [0.44, 8.27, 5.52], [1.95, 11.31, 10.68], [0.89, 8.38, 8.7], [8.42, 8.87, 5.89], [10.9, 4.45, 7.78], [10.3, 10.26, 0.47], [10.78, 5.79, 5.11], [7.87, 11.05, 0.54], [9.5, 3.47, 5.19], [4.06, 2.85, 5.78], [4.24, 5.81, 2.26], [10.24, 7.68, 1.13], [10.6, 10.17, 7.44], [4.28, 2.64, 2.24], [0.66, 4.47, 9.94], [5.4, 3.55, 11.11], [1.76, 3.79, 2.66], [6.48, 3.38, 6.24], [7.74, 2.04, 0.02], [9.55, 4.36, 2.14], [8.2, 5.78, 4.62], [6.6, 10.74, 9.6], [2.44, 1.03, 5.85], [7.97, 1.1, 5.58], [4.01, 8.41, 3.14], [0.36, 2.89, 0.58], [1.59, 10.99, 7.98], [1.19, 6.51, 3.39], [8.9, 9.15, 9.59], [4.48, 2.7, 8.63], [7.55, 6.6, 10.56], [9.38, 0.78, 2.4], [7.41, 3.51, 9.11], [1.21, 1.3, 3.2], [1.3, 6.55, 0.51], [10.17, 6.98, 7.59], [2.95, 10.85, 1.55]], "Te": [[0.98, 10.84, 2.24], [0.26, 2.84, 3.54], [5.95, 7.59, 10.52], [11.23, 2.85, 8.79], [0.18, 6.34, 8.59], [2.39, 2.6, 1.08], [1.08, 6.54, 5.2], [1.52, 10.95, 5.73], [9.25, 0.77, 0.2], [5.71, 1.24, 9.32], [8.21, 10.65, 8.67], [6.85, 7.9, 6.12], [0.35, 8.14, 0.36], [8.75, 9.23, 0.79], [0.17, 10.13, 8.93], [7.5, 3.87, 10.87], [3.84, 4.0, 10.11], [8.49, 5.77, 2.62], [11.14, 4.57, 0.04], [9.28, 5.12, 6.09], [3.66, 10.75, 11.26], [4.73, 4.55, 6.55], [5.35, 7.23, 2.7], [9.37, 11.03, 3.76], [3.95, 9.03, 7.45], [5.78, 1.42, 2.1], [6.08, 1.64, 5.63]], "Zn": [[3.96, 10.29, 3.18], [8.78, 7.24, 9.12], [10.28, 8.58, 6.36], [2.43, 1.03, 9.1], [5.21, 4.18, 3.27], [2.33, 5.75, 1.98]]}}, "density": {"method": "The volume that VASP's r²SCAN+rVV10 gave after the learned potential's quench.", "known_error": "It was 4% from the measured density (root mean square) in 45 oxide glasses and dense films.", "g_per_cm3": 5.4}, "thermal_conductivity": {"method": "Calculated by the harmonic theory of Allen and Feldman, in r²SCAN+rVV10 without spin, by our plane-wave PAW DFT code. That relaxed the cell's atoms again at its volume, to 0.003 eV/Å, and found its force constants by perturbation theory, at 500 eV and Γ. They were interpolated to 4×4×4 wavevectors, with the long-ranged forces of the Born charges. A mode's diffusivity sums its couplings to the others by the heat flux, and we gave that sum's delta function a Gaussian's standard deviation of 0.89 meV, which is four spacings of the lower half of the modes. The modes have Bose–Einstein statistics, and the structure is frozen at every temperature. Anharmonicity, the long free paths of sound waves, any electrons' heat and a film's interfaces are left out.", "known_error": "It usually reads low, and it failed its check on films. For about 55 bulk oxide glasses at room temperature, it gave a median 0.8 of the measured value, and 0.65 to 1.1 for eight in ten. About a quarter of those were measured as diffusivities, which we multiplied by our own heat capacities. For 19 oxide and nitride films the median was 0.8 too, but that range was 0.5 to 1.6, and it predicted the changes between one laboratory's films no better than assuming none. In–Zn and In–Ga–Zn oxides read 0.45 to 0.75, and no oxide of Hf or Zr could be checked. Other temperatures are nearly unchecked, and the cold values can be much lower still, as Si₃N₄'s was at 100 K.", "at_300_k_w_per_m_k": 0.466, "along_x_y_and_z_at_300_k_w_per_m_k": [0.465, 0.424, 0.511], "by_temperature_w_per_m_k": {"100 K": 0.284, "150 K": 0.358, "200 K": 0.407, "250 K": 0.442, "300 K": 0.466, "400 K": 0.498, "500 K": 0.515, "600 K": 0.526}}, "dielectric_response": {"method": "Perturbation theory in r²SCAN+rVV10 by our DFT code, on a shifted 2×2×2 mesh, with the ions' part from the harmonic modes at Γ. One soft mode can dominate that part in a cell.", "known_error": "These weren't themselves checked against measurements. In 356 oxide cells both constants were a median 2% above those of a method in VASP, whose static constant erred by about 25% against measured oxides. That one was 1.6 to 1.8 times too high for five of nine films with much La or Zr, and only 0.4 to 0.6 of the four highest measured constants, those of Nb₂O₅, SrTa₂O₆, LaLuO₃ and a bismuth borate.", "electronic_dielectric_constant": 4.3, "static_dielectric_constant": 20.4, "mean_born_charges_e": {"Ge": 4.07, "O": -2.07, "Te": 4.08, "Zn": 2.38}}, "run_times": ["r²SCAN+rVV10 relaxation, perturbation theory with a field and Allen–Feldman sums in our DFT code (99 atoms): 791 s on 16 vCPUs (AMD EPYC)."]}